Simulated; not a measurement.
{"fragment": "Si2H6", "formula": "Si2H6", "face": "Mo(110)", "about": "Part of a network of reactions for the thermal atomic layer deposition of Mo on itself. The slab was cut from the crystal at rev-vdW-DF2's lattice (a = 3.149 Å), and is 6.7 Å thick, with its lowest 50% of atoms held. In rev-vdW-DF2's tests of this slab with Cl, CO and an adatom, a finer k-mesh than the energies' moved an energy of adsorption by up to 0.03 eV (1.5%), a wider cell (where the site was the same) by 0.02 eV (0.8%), and more held layers by 0.02 eV (0.9%), where the percentages are of those energies' mean size. ", "method": "Plane-wave PAW DFT. rev-vdW-DF2 made the structures and vibrations, from starts that learned potentials proposed, and r²SCAN+rVV10, optB88-vdW and RPBE are single points on those structures. optB88-vdW is close kin to rev-vdW-DF2, so their agreement shows little, and RPBE has no dispersion, so it binds large fragments too weakly. A star marks what is adsorbed. Each fragment is alone in its cell on a clean face, where a film that grows is crowded and rough. Energies are electronic, with no zero-point energy unless they say so. The slab is Mo64, with its lowest 32 atoms held, in a cell of 1.12 nm² by 25 Å, with a dipole correction. Its k-mesh is 2×2 shifted for structures and 3×3 for energies, which are extrapolated from a Gaussian smearing of 0.2 eV. Each energy had a search for lower electronic states. rev-vdW-DF2's also tested for a magnet, and the other methods have spin only where it found one. Free molecules and solids were relaxed in rev-vdW-DF2 too, in cells and meshes of their own, and each method has one cutoff for them and the slab. Atoms count as bonded within 1.22 times the sum of their covalent radii plus 0.1 Å, and hollows of different stacking aren't told apart. Wavenumbers are with the slab held still, so by the reduced mass the stretch of a bond to one of its atoms is too low, by up to about half where that atom is much the lighter.", "search": "The learned potential PET-MAD relaxed 40 starts, which were made by bringing the free molecule down onto the face, so a form that lies behind a barrier isn't among them. Another learned potential relaxed 96 more starts. DFT relaxed 2 of the proposed structures.", "known_errors": ["Against 9 binding energies of H, O and small molecules on Ru, Rh and Ir, derived from measurements, the mean absolute error was 0.33 eV (29% of the mean size) in rev-vdW-DF2, 0.49 (43%) in r²SCAN+rVV10, 0.33 (29%) in optB88-vdW and 0.29 (25%) in RPBE. In rev-vdW-DF2, all of them were too strong. RPBE's error is mostly that of NH₃ and two alkanes, which it binds too weakly or not at all. In rev-vdW-DF2, 7 differences between them of over 0.2 eV (0.61 on average) were 25% off, and 100% had the right sign. So rev-vdW-DF2 missed our pass mark (0.2 eV and 25%, with differences under 50% off and 85% right in sign). Trends between faces are barely tested. No measured case had a halogen, a precursor or a large ligand, or was on Mo or a compound.", "A random 75 early fragments were searched again, about three times as hard and from another seed. In rev-vdW-DF2 that found a state over 0.1 eV lower (3% of a mean formation energy) in 6 of them, by at most 0.8 eV. The larger ones among them had had about 50 to 65 starts on PET-MAD, where later ones have 112."], "first_starts_that_became_something_else_on_PET-MAD": {"SiHSiH* + 4 H*": 18, "SiH3SiH2* + H*": 6, "SiH3* + SiH* + 2 H*": 3, "SiH2SiH* + 3 H*": 3, "others": 10}, "outcome": "No minimum was found in which it stays whole. In rev-vdW-DF2 the lowest of its starts relaxed to SiH3SiH2* + H*.", "run_times": ["a search for a fragment's poses with the learned potential PET-MAD (72 atoms): 119 s on 16 vCPUs (AMD EPYC).", "relaxations with a learned potential, and not DFT (72 atoms): 15 s on one shared H100.", "rev-vdW-DF2 relaxation of a slab, 3 runs (64 to 72 atoms): 29 to 216 s each on 16 vCPUs (AMD EPYC).", "rev-vdW-DF2 single point on a slab, with a search for lower electronic states, 2 runs (64 atoms): 20 to 281 s each on 16 vCPUs (AMD EPYC).", "r²SCAN+rVV10 single point on a slab, with a search for lower electronic states (64 atoms): 166 s on 16 vCPUs (AMD EPYC).", "optB88-vdW single point on a slab, with a search for lower electronic states (64 atoms): 41 s on 16 vCPUs (AMD EPYC).", "RPBE single point on a slab, with a search for lower electronic states (64 atoms): 45 s on 16 vCPUs (AMD EPYC)."]}